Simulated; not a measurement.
{"formula": "Na2ZnSn2S6", "space_group": "Fdd2", "property": "relaxed structure and ground state", "method": {"name": "optB88-vdW", "program": "VASP 6.6.1", "in_general": "The crystal is relaxed with density functional theory in VASP, a plane-wave PAW code, using optB88-vdW, a nonlocal van der Waals functional, with spin. DFT starts from a learned potential's guess (PET-MAD or PET-OMat) where that lies near the starting structure, and from the starting structure too where the guess goes far. A few collinear magnetic orders are tried wherever a moment survives, and the relaxation keeps the starting symmetry unless such an order lowers it. All this is at 0 K, for perfectly ordered crystals, without zero-point energy, spin–orbit coupling or a Hubbard U. VASP gives the energies, forces and stresses, and our own optimiser moves the atoms and the cell, with the stress corrected for the finite cutoff."}, "values": {"volume_Å3_per_atom": 25.63, "density_g_per_cm3": 3.19, "formation_energy_eV_per_atom": -0.778, "band_gap_eV": 1.59, "least_direct_gap_eV": 1.59, "magnetic_order": "none"}, "structure": {"cell": {"a": 13.101, "b": 23.681, "c": 7.269}, "sites": [["Na", "16b", 0.0797, 0.2017, 0], ["Zn", "8a", 0, 0, 0.2344], ["Sn", "16b", 0.1224, 0.111, 0.5131], ["S", "16b", 0.0366, 0.4206, 0.5508], ["S", "16b", 0.0555, 0.3628, 0.0782], ["S", "16b", 0.1035, 0.2646, 0.6706]], "relaxed_in": "optB88-vdW", "starting_structure": "a measured one from the Crystallography Open Database", "before_relaxation": {"space_group": "Fdd2", "cell": {"a": 12.951, "b": 23.58, "c": 7.285}, "sites": [["Na", "16b", 0.0803, 0.2028, 0], ["Zn", "8a", 0, 0, 0.2381], ["Sn", "16b", 0.1234, 0.1115, 0.511], ["S", "16b", 0.0374, 0.4209, 0.5546], ["S", "16b", 0.0545, 0.364, 0.0696], ["S", "16b", 0.1035, 0.266, 0.6728]]}}, "measured": ["Measured at an unlisted temperature: a = 12.951 Å, b = 23.580 Å and c = 7.285 Å (Yohannan and Vidyasagar, Journal of Solid State Chemistry, 2016; COD 1561496). The relaxed volume is 1.4% larger. In the measured cell, the relaxed fractional coordinates put every atom within 0.07 Å of its measured place."], "notes_on_the_results": {"notes": ["Relaxed Na₂ZnSn₂S₆: space group Fdd2, 22 atoms in the primitive cell, 25.63 Å³ per atom, 3.19 g/cm³", "Neighbours: Na has 5 S (4 at 2.82 to 2.90 and 1 at 3.29 Å) [2 more S at 3.86 to 3.87 Å]. Zn has 4 S (2 at 2.36 and 2 at 2.37 Å) [ZnS₄ tetrahedron]. Sn has 4 S at 2.40 to 2.48 Å [SnS₄ tetrahedron, angles 100 to 116°]. S1 has 1 Zn at 2.36 Å, 1 Sn at 2.41 Å (Zn–S–Sn 102°) and 2 Na at 2.90 and 3.29 Å. S2 has 2 Sn at 2.46 and 2.48 Å (101° apart) and 1 Na at 2.87 Å. S3 has 1 Zn at 2.37 Å, 1 Sn at 2.40 Å (Zn–S–Sn 101°) and 2 Na at 2.82 and 2.84 Å. The shortest Na–Sn distance is 3.64 Å, Zn–Sn 3.69 Å and Sn–Sn 3.80 Å.", "Formation energy: −0.778 eV per atom, from bcc Na (space group Im-3m), hcp Zn (space group P6_3/mmc), grey Sn (space group Fd-3m) and orthorhombic S₈ (space group Fddd).", "Magnetism: no moments survive from a start with parallel spins.", "Band gap (optB88-vdW): 1.59 eV, direct, at Γ."]}, "run_times": {"this_calculation": ["VASP, optB88-vdW single point, 2 runs (22 atoms): 1.9 min (12 k-points, spin-polarised, light settings) and 3.0 min (48 k-points) on 32 vCPUs (AMD EPYC).", "The learned potential PET-OMat, finite-difference Hessian to precondition DFT's relaxation (22 atoms): 13 s on 4 vCPUs (AMD EPYC).", "VASP, optB88-vdW relaxation (22 atoms, 12 k-points, 4 steps): 10 min on 32 vCPUs (AMD EPYC).", "VASP, optB88-vdW single point with band energies (22 atoms, 20 k-points, bands at 42 k-points): 9.7 min on 32 vCPUs (AMD EPYC).", "Together these used 13 vCPU-hours."]}}